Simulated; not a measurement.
{"formula": "MgCdSe2", "space_group": "P3m1", "property": "band gap", "method": {"name": "HSE06, without phonons or spin–orbit coupling, but for the values that name the coupling", "program": "dft", "known_error": "In our tests on 150 semiconductors to which it gave 1 to 4 eV, HSE06 missed the measured gap by 0.3 eV on average, and was up to about 1 eV too narrow in ionic ones."}, "notes": ["The change that spin–orbit coupling makes to the gap is from HSE06 made self-consistent with it.", "In our tests on 16 gaps under 4 eV, HSE06 with the coupling was 0.2 eV narrower than measured on average, and it can be 1 eV narrower in an ionic crystal."], "values": {"band_gap_eV": 2.36, "gap_type": "direct", "valence_top_at": "Γ", "conduction_bottom_at": "Γ", "least_direct_gap_eV": 2.36, "band_gap_with_spin_orbit_eV": 2.23, "least_direct_gap_with_spin_orbit_eV": 2.23}, "structure": {"cell": {"a": 4.262, "c": 6.922}, "sites": [["Mg", "1a", 0, 0, 0], ["Cd", "1b", "1/3", "2/3", 0.4932], ["Se", "1a", 0, 0, 0.6285], ["Se", "1b", "1/3", "2/3", 0.1111]], "relaxed_in": "r²SCAN+rVV10", "starting_structure": "a calculated one from the Open Quantum Materials Database"}, "ground_state": {"method": "r²SCAN+rVV10", "program": "dft", "energy_above_hull_meV_per_atom": 13, "band_gap_eV": 1.9, "magnetic_order": "none"}, "run_times": {"this_property": ["HSE06 single point (4 atoms, 108 k-points): 15 s on 16 vCPUs (Intel Xeon).", "r²SCAN+SOC single point with band energies (4 atoms, 75 k-points, with a search for the band edges over many further k-points): 7 s on 16 vCPUs (AMD EPYC).", "HSE06+SOC single point (4 atoms, 108 k-points): 53 s on 16 vCPUs (Intel Xeon).", "r²SCAN single point, 2 runs (4 atoms): 7 s (108 k-points) and 9 s (450 k-points) on 4 vCPUs (AMD EPYC).", "r²SCAN single point with band energies, 2 runs (4 atoms, 108 k-points): 6 s (bands at 3 k-points) and 8 s (bands at 69 k-points) on 4 vCPUs (AMD EPYC).", "Together these used 22 vCPU-minutes."]}}